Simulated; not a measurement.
{"material": "amorphous Sb₅₂Te₄₈", "family": "infrared chalcogenide glasses", "design": {"base": "Sb", "second": "Te", "second_percent": 48, "third": null, "third_percent": 0, "fourth": null, "fourth_percent": 0}, "nominal_atomic_percent": {"Sb": 52.0, "Te": 48.0}, "method": "One cell of this glass, which learned potentials quenched from the melt and DFT then relaxed. One cell's values scatter about the glass's. The melts were cooled under a load, which was chosen to bring six trial glasses near their measured densities. So fast a quench leaves more disorder than a real glass has, and the composition may really crystallise or unmix. VASP then calculated the cells in r²SCAN+rVV10 at one k-point, without spin. A cell counts as relaxed if no force is over 0.15 eV/Å. A learned potential proposes how the ions follow a strain or a field, and directions in which it slides are pinned. That can leave one cell's modulus a fifth too high. The moduli are Voigt's averages, an upper bound. Neighbours are counted within 0.4 Å of the sum of their covalent radii but not across four-membered rings, and their means are over the atoms. The mean bond length averages each kind of bond's median. The formation energy is from the elements' crystals and molecules, whose runs had their own cutoff and k-meshes, with no correction. The electrons' responses are plain r²SCAN's. The spectrum is of independent electrons on a finer mesh, with the empty bands raised by HSE06's shift. Tauc's line is fitted where α is 100,000 to 400,000 per cm. The index is at 1550 nm, from that spectrum alone. The index leaves out the defects' absorption, below the Tauc gap or under 0.25 eV in r²SCAN. A nearly gapless cell's index can be a fifth from the others'.", "check_against_measurements": {"summary": "Against measurements on chalcogenide films and glasses, this method's mean error, and its root-mean-square error in a change, were: density 3% low and 4% (32 cases, and 1 with no value); Young's modulus 14% low and 20% (32 cases); index 7% high and 11% (18 cases); dielectric constant κ 4% high and 24% (8 cases, and 2 with no value); Tauc gap 22% low and 29% (27 cases). Over amorphous materials of all sorts, they were 1% high and 2% for 50 bond lengths, and 1% high and 13% for 53 coordination numbers. Between like materials the Tauc gap did no better than predicting no change. There were too few cases to judge dielectric constant κ. No formation energy or thermal conductivity was compared.", "properties": {"density": {"bar": "met", "least_change_taken_as_resolved": "10%"}, "Young's modulus": {"bar": "missed, with an error in a change of 20%, against a bar of 13% and 44% for predicting no change", "least_change_taken_as_resolved": "22%"}, "refractive index": {"bar": "missed, with an error in a change of 11%, against a bar of 3.5% and 22% for predicting no change", "least_change_taken_as_resolved": "13%"}, "mean bond length": {"bar": "missed, with an error in a change of 2.7% among films, against a bar of 2% and 22% for predicting no change", "least_change_taken_as_resolved": "4%"}, "mean coordination number": {"bar": "missed, with an error in a change of 13% (15% among films), against a bar of 10% and 69% for predicting no change", "least_change_taken_as_resolved": "17%"}}, "failed": {"Tauc gap, between like materials": "an error in a change of 29%, against a bar of 9% and 24% for predicting no change"}}, "atoms_in_the_cell": {"Sb": 52, "Te": 48}, "density_g_per_cm3": 5.942, "youngs_modulus_gpa": 21.984, "mean_coordination": 2.7, "mean_bond_length_angstrom": 2.894, "formation_energy_ev_per_atom": 0.03, "bulk_modulus_gpa": 17.976, "shear_modulus_gpa": 8.48, "failures": [], "structure_from_the_learned_potential": {"cubic_cell_side_angstrom": 14.945, "positions_angstrom": {"Sb": [[1.747, 6.55, 3.308], [8.85, 8.089, 7.959], [11.462, 3.7, 13.994], [8.943, 11.166, 10.636], [1.552, 2.06, 10.125], [14.445, 1.472, 14.126], [5.569, 1.003, 7.751], [2.69, 2.213, 1.945], [7.903, 7.009, 0.915], [1.678, 9.934, 8.784], [3.342, 14.485, 3.006], [4.308, 10.717, 5.997], [4.79, 6.583, 6.481], [14.745, 11.124, 4.231], [13.939, 1.941, 6.226], [6.826, 5.405, 10.455], [1.868, 13.489, 0.718], [11.304, 6.937, 8.876], [0.015, 13.448, 10.894], [14.023, 6.806, 13.884], [4.969, 11.301, 11.363], [0.294, 5.835, 6.97], [2.413, 1.317, 14.03], [11.332, 14.253, 5.088], [11.453, 13.068, 13.345], [14.256, 13.605, 13.7], [10.561, 4.351, 7.903], [7.902, 5.041, 4.377], [10.543, 0.775, 12.683], [8.275, 8.313, 10.863], [5.707, 11.193, 1.735], [13.195, 4.918, 2.636], [14.319, 12.366, 1.575], [10.631, 6.529, 11.697], [11.818, 2.309, 1.812], [5.686, 8.6, 12.188], [2.167, 9.077, 0.665], [12.985, 9.963, 10.262], [8.448, 0.699, 14.686], [3.976, 5.421, 14.672], [7.94, 10.996, 3.695], [7.425, 13.782, 4.278], [6.506, 14.718, 11.164], [2.829, 6.22, 10.177], [8.976, 13.722, 6.68], [3.179, 4.55, 7.809], [8.362, 1.574, 7.154], [0.334, 13.463, 7.713], [5.042, 5.197, 3.835], [11.176, 9.92, 1.685], [13.061, 7.588, 6.084], [7.626, 2.107, 4.396]], "Te": [[0.359, 4.864, 0.678], [13.319, 4.878, 11.929], [6.888, 12.588, 13.022], [5.357, 3.105, 1.395], [10.963, 2.12, 4.685], [13.856, 1.251, 10.766], [9.476, 8.152, 3.093], [2.965, 12.593, 8.514], [0.234, 7.211, 9.58], [3.288, 11.379, 14.426], [6.291, 1.8, 13.052], [14.179, 10.684, 7.365], [7.642, 5.149, 7.196], [6.657, 9.279, 5.644], [11.556, 6.215, 0.468], [5.357, 7.548, 2.055], [12.155, 12.692, 10.485], [10.398, 10.531, 8.272], [14.62, 0.849, 2.013], [2.344, 7.981, 5.801], [9.088, 3.217, 0.932], [2.811, 14.747, 11.322], [4.988, 3.177, 9.646], [0.42, 13.844, 4.868], [12.396, 0.037, 7.662], [4.829, 2.246, 5.271], [11.764, 9.109, 12.679], [11.319, 5.523, 5.271], [9.209, 14.898, 10.327], [9.132, 3.88, 10.776], [14.125, 7.88, 3.39], [10.906, 14.228, 1.445], [1.643, 1.199, 7.348], [4.483, 8.391, 9.396], [5.103, 13.492, 5.801], [6.521, 5.341, 13.356], [2.426, 7.588, 13.216], [2.459, 3.864, 12.801], [6.641, 11.615, 9.089], [14.476, 9.918, 0.126], [3.363, 10.927, 3.333], [7.954, 9.269, 14.208], [13.622, 3.826, 8.303], [11.85, 10.827, 4.313], [9.256, 11.964, 1.026], [5.638, 14.073, 1.428], [0.748, 10.488, 11.435], [0.803, 4.111, 4.418]]}}, "structure_relaxed_by_dft": {"cubic_cell_side_angstrom": 15.155, "positions_angstrom": {"Sb": [[1.841, 6.577, 3.418], [9.133, 8.336, 8.033], [11.887, 3.507, 14.491], [9.124, 11.417, 10.83], [1.292, 2.197, 10.058], [14.908, 1.613, 14.255], [5.702, 1.142, 7.852], [3.241, 2.275, 1.982], [7.921, 7.175, 0.985], [1.628, 10.0, 8.985], [3.404, 14.632, 2.853], [4.269, 10.923, 6.047], [4.88, 6.824, 6.584], [14.971, 11.002, 4.256], [14.155, 1.931, 6.399], [6.744, 5.594, 10.585], [1.822, 13.559, 0.594], [11.467, 7.028, 9.134], [15.144, 13.677, 11.13], [14.008, 6.829, 14.09], [5.103, 11.525, 11.496], [0.362, 5.909, 7.126], [2.651, 1.326, 14.148], [11.424, 14.36, 5.297], [11.633, 13.325, 13.798], [14.5, 13.93, 13.92], [10.574, 4.484, 8.107], [8.016, 5.107, 4.439], [10.628, 0.748, 12.943], [8.367, 8.569, 10.887], [5.805, 11.178, 1.804], [13.596, 4.841, 2.826], [14.574, 12.302, 1.718], [10.496, 6.695, 11.889], [12.45, 2.086, 2.121], [5.829, 8.832, 12.321], [2.177, 9.202, 0.67], [13.109, 10.065, 10.523], [8.318, 0.966, 14.752], [3.852, 5.518, 14.676], [7.986, 11.212, 3.814], [7.364, 13.974, 4.394], [6.71, 14.843, 11.114], [2.884, 6.302, 10.336], [8.956, 14.035, 6.804], [3.285, 4.713, 7.898], [8.448, 1.691, 7.172], [0.254, 13.441, 7.704], [5.16, 5.411, 4.009], [11.239, 10.064, 1.675], [13.286, 7.57, 6.133], [7.555, 2.203, 4.362]], "Te": [[0.452, 4.995, 0.727], [13.08, 4.921, 12.138], [7.041, 12.887, 13.156], [5.949, 2.773, 1.505], [11.116, 1.98, 4.656], [13.966, 1.223, 10.953], [9.61, 8.232, 3.075], [2.861, 12.63, 8.671], [0.232, 7.174, 9.806], [3.321, 11.472, 14.583], [6.319, 1.813, 12.893], [14.33, 10.693, 7.603], [7.849, 5.2, 7.267], [6.731, 9.632, 5.858], [11.785, 6.132, 0.608], [5.386, 7.712, 2.146], [12.303, 12.785, 10.829], [10.594, 10.78, 8.438], [15.115, 1.053, 1.958], [2.421, 8.118, 5.844], [9.202, 3.606, 0.164], [2.705, 0.033, 11.348], [5.045, 3.324, 9.752], [0.257, 13.808, 4.855], [12.528, 0.069, 7.803], [4.874, 2.42, 5.408], [11.853, 9.118, 12.96], [11.648, 5.419, 5.373], [9.452, 0.11, 10.459], [9.049, 4.017, 10.782], [14.398, 7.875, 3.474], [11.017, 14.509, 1.426], [1.576, 1.058, 7.437], [4.441, 8.598, 9.662], [5.015, 13.747, 5.903], [6.454, 5.442, 13.459], [2.551, 7.745, 13.41], [2.544, 3.862, 12.79], [6.809, 11.848, 9.252], [14.702, 10.022, 0.005], [3.427, 11.097, 3.359], [8.078, 9.413, 14.495], [13.929, 3.891, 8.442], [12.06, 10.881, 4.312], [9.377, 12.189, 1.054], [5.772, 14.086, 1.47], [0.694, 10.596, 11.623], [0.86, 4.173, 4.583]]}}, "run_times": ["melt and quench on a learned NEP in LAMMPS, and an anneal on PET-MAD-S 1.6, 6 runs (100 atoms): 1,256 to 1,446 s each on 4 vCPUs (AMD EPYC, Intel Xeon).", "r²SCAN+rVV10 relaxation in VASP, 6 runs (100 atoms): 564 to 2,277 s each on 16 vCPUs (AMD EPYC, Intel Xeon).", "r²SCAN response to a field in VASP, with no result, 3 runs: 102 to 160 s each on 16 vCPUs (AMD EPYC).", "r²SCAN+rVV10 elastic constants in VASP, 5 runs (100 atoms): 1,213 to 2,089 s each on 16 vCPUs (AMD EPYC, Intel Xeon).", "HSE06 levels in VASP, 4 runs (100 atoms): 169 to 195 s each on 16 vCPUs (AMD EPYC, Intel Xeon).", "r²SCAN optical spectrum in VASP, 4 runs (100 atoms): 436 to 1,262 s each on 16 vCPUs (AMD EPYC, Intel Xeon).", "r²SCAN response to a field in VASP (100 atoms): 10,196 s on 16 vCPUs (AMD EPYC).", "r²SCAN+rVV10 elastic constants in VASP, with no result: 1,994 s on 16 vCPUs (AMD EPYC)."]}